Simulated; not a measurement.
{"formula": "Na2YIrO6", "space_group": "P2_1/c", "property": "band gap", "method": {"name": "HSE06, without phonons or spin–orbit coupling", "program": "dft", "known_error": "In our one test on a magnet of a 4d or 5d metal HSE06's gap was about 2 eV wider than the measured one, and in 44 magnetic insulators of 3d metals it missed by 0.7 eV on average."}, "notes": ["Whether the gap is direct is judged in the zone of the magnetic cell, which is twice as large as the crystal's primitive cell and folds its bands.", "HSE06 with spin–orbit coupling isn't set up here for magnets.", "Spin–orbit coupling, which is left out, may change this gap.", "An atomic sphere holds only a third to three quarters of a 4d or 5d ion's spin.", "The remaining notes are on the crystal's structure and ground state.", "Without a U, r²SCAN can turn an insulating oxide or halide with moments into a metal.", "The magnetic orders were compared without spin–orbit coupling, which is strong on Ir, and can change which is lowest.", "r²SCAN can give a metal moments that are too large, or that the real one lacks, and can choose the wrong order."], "caution": "Some of these results are doubtful; see the notes after them.", "values": {"band_gap_eV": 0.64, "gap_type": "indirect", "least_direct_gap_eV": 0.9, "band_gap_with_spin_orbit_eV": null, "sizes_of_the_largest_moments_within_atomic_spheres_μB": {"Ir": 0.78, "O": 0.23}}, "structure": {"cell": {"a": 5.556, "b": 5.684, "c": 9.669, "beta": 124.7}, "sites": [["Na", "4e", 0.2605, 0.043, 0.7498], ["Y", "2a", 0, 0, 0], ["Ir", "2d", 0.5, 0, 0.5], ["O", "4e", 0.1801, 0.0276, 0.272], ["O", "4e", 0.2702, 0.6844, 0.0453], ["O", "4e", 0.3725, 0.2253, 0.0504]], "relaxed_in": "r²SCAN", "starting_structure": "a calculated one from the Alexandria database"}, "ground_state": {"method": "r²SCAN", "program": "dft", "energy_above_hull_meV_per_atom": 48, "band_gap_eV": 0.0, "band_gap_with_spin_orbit_eV": 0.0, "magnetic_order": "antiferromagnetic"}, "notes_on_the_results": {"notes": ["HSE06 can hold up moments and open a false gap in a compound of a 4d or 5d metal that is really a metal, as many ruthenates and molybdates are.", "The structure was relaxed as a metal's, since r²SCAN leaves it no gap."]}, "run_times": {"this_property": ["HSE06 single point with band energies, 3 runs (40 atoms, 45 k-points, spin-polarised): from 4.0 min to 6.8 min (both of those: bands at 13 k-points) on 32 vCPUs (Intel Xeon), summing to 15 min.", "PBEsol+U single point, 4 runs (40 atoms, 9 k-points, spin-polarised): 20 to 49 s each on 4 vCPUs (Intel Xeon), summing to 1.9 min.", "PBEsol+U search for the lowest filling of the orbitals (40 atoms, 9 k-points, spin-polarised, light settings): 3.5 min on 4 vCPUs (Intel Xeon).", "Together these used 8.6 vCPU-hours."]}}